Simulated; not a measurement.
{"step": "Ir(cod)(Cp)* + H* → Ir(cod)* + CpH*", "abbreviations": {"cod": "1,5-cyclooctadiene, C8H12", "CpH": "cyclopentadiene, C5H6", "Cp": "cyclopentadienyl, C5H5"}, "face": "Ir(211)", "about": "Part of a network of reactions for the thermal atomic layer deposition of Ir on itself. The slab was cut from the crystal at rev-vdW-DF2's lattice (a = 3.859 Å), and is 8.5 Å thick, with its lowest 50% of atoms held. It has (111) terraces three atoms wide, between (100) steps. In rev-vdW-DF2's tests of this slab with Cl, CO and an adatom, a finer k-mesh than the energies' moved an energy of adsorption by up to 0.008 eV (0.4%), a wider cell (where the site was the same) by 0.009 eV (0.5%), and more held layers by 0.02 eV (1.2%), where the percentages are of those energies' mean size.", "method": "Plane-wave PAW DFT in our DFT code. rev-vdW-DF2 made the structures and vibrations, from starts that learned potentials proposed, and r²SCAN+rVV10, optB88-vdW and RPBE are single points on those structures. optB88-vdW is close kin to rev-vdW-DF2, so their agreement shows little, and RPBE has no dispersion, so it binds large fragments too weakly. A star marks what is adsorbed. Each fragment is alone in its cell on a clean face, where a film that grows is crowded and rough. Energies are electronic, with no zero-point energy unless they say so. The slab is Ir120, with its lowest 60 atoms held, in a cell of 1.82 nm² by 27.5 Å, with a dipole correction. Its k-mesh is 2×2 shifted for structures and 2×2 shifted for energies, which are extrapolated from a Gaussian smearing of 0.2 eV. Each energy had a search for lower electronic states. rev-vdW-DF2's also tested for a magnet, and the other methods have spin only where it found one. Wavenumbers are with the slab held still, so by the reduced mass the stretch of a bond to one of its atoms is too low, by up to about half where that atom is much the lighter. Reactants and products are each at their lowest found, and apart, from runs that aren't among those timed here. For a metal complex that any cycle doses, a whole silane, H2, O2, O3 and N2O, that is only among the forms in which it lands from the gas. Atoms count as bonded within 1.22 times the sum of their covalent radii plus 0.1 Å, and hollows of different stacking aren't told apart.", "search": "The learned potential PET-MAD began 96 scans, and refined the lowest. Another learned potential climbed from 32 copies of the lowest tops. A second search began from a low pose of Ir(cod)(Cp)* that DFT had relaxed. DFT tried 2 of the lowest paths, and a lower one may exist. Moves between sites and conformers are taken to be faster than the step. One calculator jumped between all these structures, which is the likely cause of any warning on its trajectory's energy. This is a second and harder search, whose top is given in place of the first one's.", "known_errors": ["Against 15 barriers of small molecules on Ru, Rh, Ir and NiAl, derived from measurements (three are those of functionals that match molecular beams, one of them RPBE), the mean absolute error was 0.41 eV (46% of the mean size) in rev-vdW-DF2, 0.50 (55%) in r²SCAN+rVV10, 0.35 (39%) in optB88-vdW and 0.16 (18%) in RPBE. On average rev-vdW-DF2 put the 7 from the gas 0.56 eV (77%) too low, the 5 splittings on the surface 0.29 eV (31%) too low and the 3 recombinations 0.28 eV (22%) too high. In rev-vdW-DF2, 29 differences between them of over 0.2 eV (0.87 on average) were 58% off, and 86% had the right sign. So rev-vdW-DF2 missed our pass mark (0.2 eV and 25%, with differences under 50% off and 85% right in sign). RPBE met it. Trends between faces are barely tested. No measured case had a halogen, a precursor or a large ligand, or was on Mo or a silicide.", "In all 26 whole reactions that were checked against tabulated enthalpies (of metal halides, carbonyls and RuO₄), all four methods put the way from the gaseous precursor to the film too far uphill, by a mean 1.6 to 1.9 eV a molecule (47% to 57% of the mean size). Their spread doesn't show this error, and how it's shared among the steps is unknown.", "A random 162 steps were searched again on PET-MAD alone, about three times as hard and from another seed. In rev-vdW-DF2 its top was over 0.1 eV lower (about 14% of a typical barrier) in 24, and that much higher in 11. Only 10 of the lower ones were converged saddles that lead to the products, and those were at most 0.5 eV lower.", "As a test of the program alone, VASP made r²SCAN+rVV10 single points on the same structures for 1099 steps of smaller fragments without spin. Its barriers differed from our DFT code's by a mean 0.004 eV (0.6% of their mean size), and by at most 0.03."], "outcome": "The top is a saddle that was converged on DFT's forces, with a negative curvature along its mode. DFT relaxations from its two sides gave the structures before and after it. Those could stop at 0.05 eV/Å, so either may be a shelf and no true minimum. It's the highest point of a path of several stages, not all of which DFT followed.", "top_above_the_reactants_eV": {"rev-vdW-DF2": 1.32, "r²SCAN+rVV10": 1.43, "optB88-vdW": 1.11, "RPBE": 1.0, "range": "0.43 eV, 35% of their mean size (0.32 eV without RPBE)"}, "reaction_energy_eV": {"rev-vdW-DF2": -1.35, "r²SCAN+rVV10": -1.33, "optB88-vdW": -1.5, "RPBE": -2.28, "range": "0.95 eV, 59% of their mean size (0.17 eV without RPBE)", "signs": "agree"}, "rates": {"about": "By transition-state theory, at kT/h over the highest in free energy of the top and the two sides, with no tunnelling, diffusion or count of equivalent paths. Where two fragments meet, a constant is per site, and is to be multiplied by both coverages. The adsorbate's atoms vibrate harmonically on a rigid slab, with imaginary modes and those under 50 cm⁻¹ raised to that, which understates the entropy of what is loosely bound.", "°C": [200, 300, 400], "forward": {"rev-vdW-DF2_zero_point_change_to_the_top_eV": 0.1, "rev-vdW-DF2_prefactor_over_the_top_at_300_°C_per_s": "2.2e+13", "log10_rate_constant_per_s": {"rev-vdW-DF2": [-1.8, 0.8, 2.7], "r²SCAN+rVV10": [-3.1, -0.2, 1.8], "optB88-vdW": [0.4, 2.7, 4.3], "RPBE": [1.6, 3.6, 5.1], "range": [4.7, 3.8, 3.3], "range_without_RPBE": [3.5, 2.9, 2.5]}}, "backward": {"rev-vdW-DF2_zero_point_change_to_the_top_eV": -0.07, "rev-vdW-DF2_prefactor_over_the_top_at_300_°C_per_s": "4.8e+11", "log10_rate_constant_per_s": {"rev-vdW-DF2": [-15.9, -11.1, -7.7], "r²SCAN+rVV10": [-17.0, -12.0, -8.5], "optB88-vdW": [-15.3, -10.6, -7.3], "RPBE": [-22.4, -16.5, -12.3], "range": [7.1, 5.9, 5.0], "range_without_RPBE": [1.7, 1.4, 1.2]}}}, "in_rev-vdW-DF2": {"apart": {"Ir(cod)(Cp)*": "Ir to 5 Ir; C to 1 Ir (×5)", "H*": "H to 2 Ir", "Ir(cod)*": "Ir to 5 Ir", "CpH*": "C to 1 Ir (×4)"}, "along_the_path": {"before": {"eV_against_the_top_on_the_structures_mesh": -0.49, "parting_Ir1–C30_Å": 2.24, "forming_C22–H32_Å": 1.1, "bonded": "Ir to 5 Ir; C to 1 Ir (×4)"}, "top": {"eV_against_the_top_on_the_structures_mesh": 0.0, "parting_Ir1–C30_Å": 2.98, "forming_C22–H32_Å": 1.1, "bonded": "Ir to 5 Ir; C to 1 Ir (×3)"}, "after": {"eV_against_the_top_on_the_structures_mesh": 0.0, "parting_Ir1–C30_Å": 3.26, "forming_C22–H32_Å": 1.1, "bonded": "Ir to 5 Ir; C to 1 Ir (×3)"}}, "at_the_top": {"bonds_to_the_slab_Å": {"Ir1–Ir(s)": [2.68, 2.7, 2.71, 2.73, 2.88], "C12–Ir(s)": [2.11], "C24–Ir(s)": [2.09], "C26–Ir(s)": [2.25]}, "own_bonds_Å": {"Ir1–C2": 2.2, "Ir1–C4": 2.22, "C2–C4": 1.41, "C4–C6": 1.5, "C6–C9": 1.54, "C9–C12": 1.52, "Ir1–C14": 2.18, "C12–C14": 1.5, "C14–C16": 1.54, "C2–C19": 1.52, "C16–C19": 1.54, "C22–C24": 1.54, "C24–C26": 1.51, "C26–C28": 1.46, "C22–C30": 1.51, "C28–C30": 1.36}, "bader_charge_e": -0.03, "bader_charges_e": {"Ir1": 0.22, "C2": -0.1, "C4": -0.09, "C6": 0.03, "C9": 0.04, "C12": -0.1, "C14": -0.1, "C16": 0.04, "C19": 0.04, "C22": 0.04, "C24": -0.11, "C26": -0.09, "C28": -0.06, "C30": -0.06}, "work_function_eV": {"clean": 5.53, "with_it": 4.5}, "d_band_centre_of_the_bonded_atoms_when_clean_eV": -2.1, "largest_move_of_a_slab_atom_Å": 0.23, "wavenumbers_cm-1": "17i 69 81 88 127 128 135 146 154 176 199 214 229 245 277 305 309 355 368 423 442 467 546 557 589 634 657 684 722 755 758 776 786 828 836 848 855 861 878 903 910 943 955 960 965 976 992 996 1013 1040 1042 1078 1084 1098 1119 1142 1163 1176 1179 1207 1209 1217 1237 1254 1269 1282 1293 1310 1320 1322 1331 1383 1395 1421 1437 1448 1459 1491 2744 2792 2793 2845 2876 2877 2892 2912 2918 2921 2921 2932 2934 2962 2967 3008 3013 3173", "structure_Å": "Ir1 0.00 0.00 0.99; C2 0.93 0.89 2.77; H3 2.01 0.70 2.65; C4 0.39 1.94 2.00; H5 1.11 2.46 1.34; C6 -0.75 2.85 2.38; H7 -0.36 3.56 3.13; H8 -0.95 3.48 1.48; C9 -2.08 2.25 2.87; H10 -2.87 3.00 2.70; H11 -2.05 2.10 3.96; C12 -2.47 0.94 2.20; H13 -3.53 0.70 2.44; C14 -1.55 -0.20 2.51; H15 -2.10 -1.15 2.30; C16 -0.99 -0.27 3.94; H17 -0.83 -1.32 4.21; H18 -1.77 0.09 4.64; C19 0.32 0.52 4.11; H20 1.04 -0.06 4.70; H21 0.15 1.45 4.68; C22 -0.33 -3.38 2.76; H23 -0.23 -3.80 3.78; C24 -0.09 -4.49 1.72; H25 -0.16 -5.51 2.15; C26 1.26 -4.22 1.09; H27 1.97 -5.06 1.16; C28 1.73 -2.96 1.68; H29 2.76 -2.59 1.57; C30 0.81 -2.42 2.53; H31 1.04 -1.59 3.18; H32 -1.33 -2.94 2.71; Ir(s) 0.46 -1.31 -1.31; Ir(s) -0.10 1.38 -1.36; Ir(s) 2.33 0.46 -0.64; Ir(s) -2.38 0.94 0.09; Ir(s) -1.80 -1.76 0.00; Ir(s) -1.33 -4.47 0.04; Ir(s) 1.02 -4.01 -1.13"}}, "notes": ["Whatever has over nine atoms other than H is in a wider cell than the rest. Each energy is taken against its own cell's clean slab."], "doubts": ["Some of these results are doubtful; see the notes after them."], "notes_on_the_results": {"doubts": ["Ir(cod)(Cp)* has a ring that lies on the slab, and holds its Ir by only one carbon, so it's well on the way to splitting."]}, "run_times": ["a search for a fragment's poses with the learned potential PET-MAD (151 atoms): 9,591 s on 16 vCPUs (Intel Xeon Platinum 8488C).", "a search for a step's saddles with the learned potential PET-MAD, 2 runs (152 atoms): 7,343 to 14,977 s each on 16 vCPUs (AMD EPYC, AMD EPYC 9755).", "rev-vdW-DF2 search for a saddle and its ends in our DFT code, with the learned potential PET-MAD choosing the steps, 2 runs (152 atoms): 2,519 to 14,845 s each on 16 vCPUs (AMD EPYC, Intel Xeon 6975P-C).", "rev-vdW-DF2 relaxation of a slab in our DFT code (120 atoms): 117 s on 16 vCPUs (AMD EPYC).", "rev-vdW-DF2 single point on a slab in our DFT code, with a search for lower electronic states, 3 runs (120 to 152 atoms): 104 to 699 s each on 16 vCPUs (AMD EPYC).", "r²SCAN+rVV10 single point on a slab in our DFT code, with a search for lower electronic states, 2 runs (120 to 152 atoms): 311 to 321 s each on 16 vCPUs (AMD EPYC).", "optB88-vdW single point on a slab in our DFT code, with a search for lower electronic states, 2 runs (120 to 152 atoms): 120 to 172 s each on 16 vCPUs (AMD EPYC).", "RPBE single point on a slab in our DFT code, with a search for lower electronic states, 2 runs (120 to 152 atoms): 76 to 89 s each on 16 vCPUs (AMD EPYC).", "searches for saddles and their ends with a learned potential, and not DFT (152 atoms): 38 s on one shared H100.", "rev-vdW-DF2 force constants of an adsorbate by finite differences in our DFT code, 6 runs (152 atoms): 1,452 to 3,632 s each on 16 vCPUs (AMD EPYC, Intel Xeon)."]}